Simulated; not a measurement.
{"fragment": "Al(C2H5)(CH3O)", "formula": "AlC3H8O", "face": "Al₃Ta(110)", "about": "Part of a network of reactions for the thermal atomic layer deposition of Al3Ta on itself. The slab was cut from the crystal at rev-vdW-DF2's lattice (a = 3.846, c = 8.550 Å), and is 8.1 Å thick, with its lowest 57% of atoms held and Al outermost. In rev-vdW-DF2 it had the lowest surface energy of 23 endings of 9 low-index faces that aren't polar, each in its smallest cell, at chemical potentials midway between those of the film's equilibria with its two neighbouring solids. In rev-vdW-DF2's tests of this slab with Cl, CO and an adatom, a finer k-mesh than the energies' moved an energy of adsorption by up to 0.01 eV (0.7%), a wider cell (where the site was the same) by 0.01 eV (0.6%), and more held layers by 0.04 eV (2.3%), where the percentages are of those energies' mean size.", "method": "Plane-wave PAW DFT. rev-vdW-DF2 made the structures and vibrations, from starts that learned potentials proposed, and r²SCAN+rVV10, optB88-vdW and RPBE are single points on those structures. optB88-vdW is close kin to rev-vdW-DF2, so their agreement shows little, and RPBE has no dispersion, so it binds large fragments too weakly. A star marks what is adsorbed. Each fragment is alone in its cell on a clean face, where a film that grows is crowded and rough. Energies are electronic, with no zero-point energy unless they say so. The slab is Al66Ta18, with its lowest 48 atoms held, in a cell of 1.40 nm² by 25 Å, with a dipole correction. Its k-mesh is 2×2 shifted for structures and 3×3 for energies, which are extrapolated from a Gaussian smearing of 0.2 eV. Each energy had a search for lower electronic states. rev-vdW-DF2's also tested for a magnet, and the other methods have spin only where it found one. Free molecules and solids were relaxed in rev-vdW-DF2 too, in cells and meshes of their own, and each method has one cutoff for them and the slab. Atoms count as bonded within 1.22 times the sum of their covalent radii plus 0.1 Å, and hollows of different stacking aren't told apart. Wavenumbers are with the slab held still, so by the reduced mass the stretch of a bond to one of its atoms is too low, by up to about half where that atom is much the lighter.", "search": "The learned potential PET-MAD relaxed 112 starts, which were made by docking it at random sites. It then tried 96 changes to the lowest. Another learned potential relaxed 144 more starts. DFT relaxed 5 of the proposed structures.", "known_errors": ["Against 9 binding energies of H, O and small molecules on Ru, Rh and Ir, derived from measurements, the mean absolute error was 0.33 eV (29% of the mean size) in rev-vdW-DF2, 0.49 (43%) in r²SCAN+rVV10, 0.33 (29%) in optB88-vdW and 0.29 (25%) in RPBE. In rev-vdW-DF2, all of them were too strong. RPBE's error is mostly that of NH₃ and two alkanes, which it binds too weakly or not at all. In rev-vdW-DF2, 7 differences between them of over 0.2 eV (0.61 on average) were 25% off, and 100% had the right sign. So rev-vdW-DF2 missed our pass mark (0.2 eV and 25%, with differences under 50% off and 85% right in sign). Trends between faces are barely tested. No measured case had a halogen, a precursor or a large ligand, or was on Mo or a compound.", "In all 26 whole reactions that were checked against tabulated enthalpies (of metal halides, carbonyls and RuO₄), all four methods put the way from the gaseous precursor to the film too far uphill, by a mean 1.6 to 1.9 eV a molecule (47% to 57% of the mean size). Their spread doesn't show this error, and how it's shared among the steps is unknown.", "A random 75 early fragments were searched again, about three times as hard and from another seed. In rev-vdW-DF2 that found a state over 0.1 eV lower (3% of a mean formation energy) in 6 of them, by at most 0.8 eV. The larger ones among them had had about 50 to 65 starts on PET-MAD, where later ones have 112."], "first_starts_that_became_something_else_on_PET-MAD": {"Al(CH3O)* + C2H5*": 2}, "formation_energy_eV": {"reaction": "Al(solid) + 3 CH4(g) + H2O(g) → Al(C2H5)(CH3O)* + 3 H2(g)", "rev-vdW-DF2": 0.28, "r²SCAN+rVV10": 0.41, "optB88-vdW": 0.05, "RPBE": 1.44, "range": "1.39 eV, 255% of their mean size (0.36 eV without RPBE)", "signs": "agree"}, "in_rev-vdW-DF2": {"bonded": "Al to 4 Al and 1 Ta; O to 1 Al", "bonds_to_the_slab_Å": {"Al1–Ta(s)": [2.7], "Al1–Al(s)": [2.83, 2.96, 3.0, 3.1], "O13–Al(s)": [1.9]}, "own_bonds_Å": {"Al1–C2": 1.98, "C2–C5": 1.54, "Al1–O13": 1.87, "C9–O13": 1.44}, "bader_charge_e": -0.24, "bader_charges_e": {"Al1": 1.43, "C2": -0.66, "C5": 0.03, "C9": 0.47, "O13": -1.47}, "work_function_eV": {"clean": 4.01, "with_it": 3.62}, "d_band_centre_of_the_bonded_atoms_when_clean_eV": 0.47, "largest_move_of_a_slab_atom_Å": 0.13, "poses_and_their_eV_above_it_on_the_structures_mesh": [["Al to 4 Al and 1 Ta; O to 1 Al", 0.0], ["Al to 4 Al and 1 Ta; O to 1 Al", 0.02]], "structure_Å": "Al1 0.00 0.00 1.46; C2 0.83 0.62 3.15; H3 1.12 1.68 3.05; H4 0.09 0.60 3.97; C5 2.06 -0.22 3.53; H6 2.84 -0.17 2.76; H7 1.81 -1.29 3.65; H8 2.52 0.11 4.48; C9 -1.74 -1.88 3.08; H10 -2.75 -1.43 3.13; H11 -1.15 -1.55 3.95; H12 -1.84 -2.97 3.09; O13 -1.08 -1.46 1.87; Ta(s) 0.09 0.10 -1.23; Al(s) 1.49 -2.05 -0.07; Al(s) -1.30 2.28 0.01; Al(s) -1.36 -2.08 0.10; Al(s) 1.46 2.29 -0.04"}, "run_times": ["a search for a fragment's poses with the learned potential PET-MAD (97 atoms): 664 s on 16 vCPUs (AMD EPYC).", "relaxations with a learned potential, and not DFT (97 atoms): 30 s on one shared H100.", "rev-vdW-DF2 relaxation of a slab, 6 runs (84 to 97 atoms): 35 to 573 s each on 16 vCPUs (AMD EPYC, Intel Xeon).", "rev-vdW-DF2 single point on a slab, with a search for lower electronic states, 3 runs (84 to 97 atoms): 18 to 895 s each on 16 vCPUs (AMD EPYC, Intel Xeon).", "r²SCAN+rVV10 single point on a slab, with a search for lower electronic states, 2 runs (84 to 97 atoms): 126 to 173 s each on 16 vCPUs (AMD EPYC).", "optB88-vdW single point on a slab, with a search for lower electronic states, 2 runs (84 to 97 atoms): 29 to 47 s each on 16 vCPUs (AMD EPYC).", "RPBE single point on a slab, with a search for lower electronic states, 2 runs (84 to 97 atoms): 28 to 96 s each on 16 vCPUs (AMD EPYC, Intel Xeon).", "rev-vdW-DF2 force constants of an adsorbate by finite differences in the DFT code, 3 runs (97 atoms): 647 to 1,168 s each on 16 vCPUs (Intel Xeon)."]}